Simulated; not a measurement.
{"what": "One Ar atom of 35 eV hits bare Cu(111), along the normal, as an ion from a plasma would", "aimed_at": "point 1 of an evenly scattered sequence", "series": "Other records change one of the energy, the projectile, the angle, the aim and the surface.", "method": "Born–Oppenheimer dynamics on r²SCAN forces from plane-wave PAW DFT in VASP, at a cutoff of 400 eV, with the PAW files Cu and Ar_GW, the Γ point, Gaussian smearing of 0.2 eV and no dipole correction. Our script moved the atoms by velocity Verlet, with a varying time step. The slab was relaxed in r²SCAN, to forces of 0.03 eV/Å, and starts at rest, with no thermal or zero-point motion. The Ar arrives as a neutral atom with 35 eV far from the surface, and stands for an ion that has been neutralised on its way in. The atoms at the slab's back are on weak springs, with friction and a mass of at least 16 daltons, so that they take up the shock as a deep solid would. Atoms over 5.2 Å to the side of the first contact have a weaker friction, which takes up what would have spread sideways, unless the projectile has touched them or they're off their sites. Spin-polarised states are tried as atoms come loose, but only for H and for those with two or more unpaired electrons when free, and not always for fast ones, which can be taken out from 1 Å beyond a bond's length. If a trial's state is lower, and the atom or group that gains the moment is loose, that gets the difference back as motion, having been pulled back by too high a state. Otherwise the difference is lost. Whatever comes clear of the slab is taken out of the cell, and its energy is corrected for the rest of its way by calculating it and the slab apart. The run ends 60 fs after the last atom had 1 eV or was on its way out, or at a limit of time or steps. It goes on for up to 510 fs after the hardest collision while a halogen, or a projectile heavier than He, is driven in and most of the energy is potential, since it may then rebound. This one first stopped at 178 fs, and was continued in case a displaced atom had been slow only at its turning point. If a bond has changed, an atom other than H is over 2 Å from its place, or the slab has gained or lost an atom, it's then relaxed with its back held, which is a sudden quench.", "surface": "The slab was cut from the bulk crystal, with 5 atomic layers. The lowest 2 are held at the bulk's places. For this impact it was repeated sideways, to 2.58 times the area. The cell is Cu₁₅₅, over 170 Å², and 8.2 Å thick. Here only 31 atoms count as its back, and the rest are free.", "known_errors": "This is one trajectory, and no yield or mean. The first collision changes smoothly with the aim and the energy, but what leaves and what damage stays can change wholly with a shift of a few tenths of an Å, as a real surface's vibrations would bring. The surface is undamaged, where one under a plasma is soon disordered. The electrons stay in their ground state, so an ion's neutralisation energy and any heating of the electrons are left out. Along the part of its path that lies no more than 1 Å outside the slab, Lindhard and Scharff's formula puts the projectile's loss to them at 0.7 eV (2% of its energy), which is only a rough guide for so slow an atom. The usual cells' sizes and frictions were tested with the learned potential NEP89 and a ZBL repulsion, on 780 impacts of Ar at 25 to 75 eV on 13 surfaces, against cells of about 800 to 1,500 atoms, which for the amorphous ones were wider but no deeper. The projectile's fate was the same in 97%, and the energy that it kept differed by a mean 0.4% of the impact's. Where either cell lost an atom off its top, both lost as many in about 70%. The counts of broken bonds differed by 28% of their mean. In r²SCAN this method passed our check against measured scattering and trapping of noble gases on Pt and W, which doesn't test damage or sputtering. For Xe of 4 to 14 eV on Pt(111), the 89 of 96 trajectories that left at the measured angles lost a mean 47% of their energy, against 53% measured at 800 K (Rettner, Barker and Bethune, Phys. Rev. Lett. 67, 2183 (1991), read off a later replot). Their mean error was 11% of the loss, and 34% of its larger changes, of which 94% had the right sign. That met the mark that we had set beforehand. Of He atoms of 8, 15 and 25 eV on W(100), in a narrower cell of 64 atoms with the c(2×2) reconstruction, 0 of 32, 4 of 32, 9 of 32 weren't reflected, which a thin slab and a short run overstate, against 1%, 6%, 20% measured (van Gorkum and Kornelsen, Radiat. Eff. 52, 25 (1980)). That met the mark that we had set beforehand.", "depths": "Depths count down from the host's top, which is the highest atom of its own elements in the slab at rest, outside any loose molecule, and are negative above that. Bonds are judged by distance.", "first_atoms_near_the_line_of_flight_in_r²SCAN": [{"atom": "Cu", "depth_Å": 0.0, "off_the_line_by_Å": 0.71, "bonded_to": "9 Cu", "its_shortest_bond_Å": 2.51, "Bader_charge_e": -0.03}, {"atom": "Cu", "depth_Å": 0.0, "off_the_line_by_Å": 1.9, "bonded_to": "9 Cu", "its_shortest_bond_Å": 2.51, "Bader_charge_e": -0.03}, {"atom": "Cu", "depth_Å": 0.0, "off_the_line_by_Å": 1.96, "bonded_to": "9 Cu", "its_shortest_bond_Å": 2.51, "Bader_charge_e": -0.03}, {"atom": "Cu", "depth_Å": 2.08, "off_the_line_by_Å": 0.74, "bonded_to": "12 Cu", "its_shortest_bond_Å": 2.51, "Bader_charge_e": 0.03}], "outcome_in_r²SCAN": "The Ar is reflected, and keeps 5.84 eV (16.7% of its energy). Nothing else leaves within 537 fs. No bond is left broken or new.", "the_trajectory_in_r²SCAN": {"fs": 537, "steps": 135, "the_projectile's_greatest_depth_Å": -0.74, "its_closest_approaches_Å": {"Cu": 1.38}, "what_came_clear": [{"what": "Ar", "through": "the top", "clear_after_fs": 118, "kinetic_energy_far_away_eV": 5.84, "degrees_from_the_normal": 26, "turned_by_degrees": 154, "cost_of_the_rest_of_its_way_when_taken_out_eV": 0.02}], "greatest_kinetic_energy_of_one_of_the_slab's_atoms_eV": {"Cu": {"in_the_trajectory": 17.77, "from_a_head-on_collision_of_two_free_atoms": 33.18}}, "where_the_energy_is_at_the_end_eV": {"the_motion_of_all_that_left": 5.84, "the_motion_of_all_that_stayed": 5.46, "potential_energy": 6.79, "taken_up_by_friction": 17.13, "lost_by_the_total's_error": -0.22}, "some_steps": {"columns": ["fs", "the projectile's depth, Å", "its kinetic energy, eV", "its nearest atom, Å", "the slab's kinetic energy, eV", "the potential energy, eV"], "rows": [[1.0, -3.92, 35.02, "Cu 3.99", 0.0, -0.03], [6.0, -3.27, 34.98, "Cu 3.35", 0.0, -0.02], [11.0, -2.62, 34.75, "Cu 2.72", 0.0, 0.19], [16.0, -1.97, 33.53, "Cu 2.10", 0.0, 1.36], [21.3, -1.33, 25.0, "Cu 1.54", 0.42, 9.42], [25.2, -0.98, 10.58, "Cu 1.38", 6.15, 18.34], [29.8, -0.81, 8.32, "Cu 1.69", 17.03, 9.43], [43.0, -0.81, 3.63, "Cu 1.79", 17.06, 14.3], [69.0, -1.82, 5.6, "Cu 2.78", 14.52, 14.8], [81.4, -2.4, 5.81, "Cu 3.06", 14.93, 14.11], [93.6, -2.98, 5.86, "Cu 3.45", 12.02, 16.73], [118.0, -4.15, 5.86, "Cu 4.42", 9.03, 18.15], [160.3, null, null, null, 8.37, 15.69], [536.9, null, null, null, 5.46, 6.79]]}}, "the_hardest_collision": {"about": "The step with the greatest force on the projectile, before anything had left. Its potential energy counts from the slab at rest and the projectile far away, and is a single point in each method on r²SCAN's structures. ", "fs": 25.2, "depth_Å": -0.98, "nearest_atom": "Cu", "distance_Å": 1.38, "r²SCAN_force_eV_per_Å": 69.6, "the_projectile's_kinetic_energy_eV": 10.58, "potential_energy_eV": {"r²SCAN": 18.34, "r²SCAN+rVV10": 18.12, "PBEsol": 17.58, "RPBE": 19.47}, "the_methods'_spread": "1.89 eV, which is 5% of the impact's energy"}, "starting_structure": {"about": "36 atoms at and beneath the first contact, relaxed in r²SCAN. All places are in Cartesian Å, with x and y from the aim, and z from the host's top. The line of flight crosses x = y = 0 at z = 2.00.", "cell": [[13.081, 5.035, 0.0], [-10.901, 8.811, 0.0], [0.0, 0.0, 22.2]], "atoms": ["Cu -0.71 -0.04 0.00", "Cu 1.46 1.22 0.00", "Cu 1.47 -1.31 0.00", "Cu -0.72 2.47 0.00", "Cu -0.72 -2.56 0.00", "Cu -2.90 1.22 0.00", "Cu -2.89 -1.30 0.00", "Cu 3.65 -0.04 0.00", "Cu 1.47 3.74 0.00", "Cu 1.47 -3.82 0.00", "Cu 3.65 2.48 0.00", "Cu 3.65 -2.56 0.00", "Cu -2.90 3.74 0.00", "Cu -2.89 -3.82 0.00", "Cu -0.71 4.99 0.00", "Cu -5.08 -0.04 0.00", "Cu -0.71 -5.07 0.00", "Cu 0.74 -0.04 -2.08", "Cu -1.44 1.22 -2.08", "Cu -1.44 -1.30 -2.08", "Cu 0.74 2.48 -2.08", "Cu 0.74 -2.56 -2.08", "Cu 2.92 1.22 -2.08", "Cu 2.92 -1.30 -2.08", "Cu -3.61 -0.04 -2.08", "Cu -1.44 3.74 -2.08", "Cu -1.44 -3.82 -2.08", "Cu -3.62 2.47 -2.08", "Cu -3.63 -2.56 -2.08", "Cu 2.92 3.74 -2.08", "Cu 2.92 -3.82 -2.08", "Cu 0.01 1.22 -4.16", "Cu 0.01 -1.30 -4.15", "Cu -2.17 -0.04 -4.16", "Cu 2.20 -0.04 -4.16", "Cu -2.16 2.48 -4.16"]}, "run_times": ["r²SCAN relaxation in VASP (155 atoms): 2,697 s on 32 vCPUs (Intel Xeon).", "single points of a free atom or molecule in VASP, in several spin states (r²SCAN) (1 atoms): 32 s on 16 vCPUs (AMD EPYC).", "a leg of a r²SCAN trajectory in VASP, 3 runs (156 atoms): 3,952 to 12,129 s each on 32 vCPUs (AMD EPYC).", "r²SCAN relaxation in VASP, after an impact, 2 runs (155 atoms): 3,920 to 5,608 s each on 32 vCPUs (AMD EPYC).", "single points in VASP (r²SCAN, r²SCAN+rVV10, PBEsol, RPBE), 2 runs (155 to 156 atoms): 1,386 to 1,685 s each on 32 vCPUs (AMD EPYC, Intel Xeon).", "single points of a free atom or molecule in VASP, in several spin states (r²SCAN, r²SCAN+rVV10, PBEsol, RPBE) (1 atoms): 54 s on 16 vCPUs (AMD EPYC).", "r²SCAN single point in VASP, with Bader's charges by critic2 (155 atoms): 992 s on 32 vCPUs (Intel Xeon)."]}